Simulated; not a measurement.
{"formula": "VCr2Rh5", "space_group": "I4/mmm", "property": "relaxed structure and formation energy", "method": {"name": "r²SCAN", "program": "dft", "known_error": "On magnetic metals in our tests, it missed measured formation enthalpies by 0.08 eV per atom and volumes by 2% on average. Its competing phases and elements may have used any of our builds. Put on one zero, their energies agreed within 0.13 meV per atom in nine of ten, but about one magnetic run in fifty ended in another state."}, "notes": ["A learned potential took the relaxation's first steps, and DFT finished it. No distortion of lower symmetry was looked for, except any that an order of spins or orbitals brings, so the crystal may be unstable against one.", "The hull is built from a list of measured and predicted phases of these elements, in the same method. Most of those were relaxed by a learned potential and then loosely by DFT, which in a few left the potential's cell as it was.", "In our tests the cohesive energies of 22 transition metals missed by 0.4 eV per atom on average, and a compound carries its elements' errors in proportion.", "The states at the Fermi level are averaged over about 0.1 eV.", "A label such as Rh1 counts that element's sites, in the structure's order.", "The formation energy is relative to bcc V, antiferromagnetic bcc Cr and fcc Rh.", "Our list of phases has no other structure of this formula, so none was compared.", "r²SCAN puts the magnetic metals Cr, Fe and Co too low in energy beside many of their compounds, so one that has been made can seem unstable, most of all where that element is among its competing phases. In our tests, the formation energies of CoSb, Co₂P, Zr₂Co, HfCo₂, FeGe, FeSi and Cr₃Si lay about 0.1 to 0.2 eV per atom above measured ones, but those of Pt's alloys with Cr or Fe (CrPt₃, FePt, FePt₃ and Fe₃Pt) lay about as far below.", "r²SCAN can give a metal moments that are too large, or that the real one lacks, and can choose the wrong order."], "values": {"formation_energy_eV_per_atom": -0.201, "energy_above_hull_meV_per_atom": 86, "cohesive_energy_eV_per_atom": 5.06, "band_gap_eV": 0.0, "states_at_fermi_level_per_eV_per_atom": 1.05, "unenhanced_sommerfeld_coefficient_mJ_per_K2_per_mol_of_atoms": 2.48, "density_g_per_cm3": 10.25, "volume_Å3_per_atom": 13.55, "magnetic_order": "ferrimagnetic", "kind_of_order_is_decided_in_this_method": true, "net_moment_μB_per_formula_unit": 3.22, "dimensions_of_bonding": 3, "is_polar": false, "nearest_neighbours_Å": {"Cr–Rh": 2.67, "Rh–Rh": 2.67, "V–Rh": 2.67}, "neighbours": {"V": "8 Rh at 2.67 Å and 4 Cr at 2.70 Å [cuboctahedron]", "Cr": "10 Rh (8 at 2.67 and 2 at 2.70 Å) and 2 V at 2.70 Å [cuboctahedron]", "Rh1": "8 Rh at 2.67 Å and 4 Cr at 2.70 Å [cuboctahedron]", "Rh2": "2 V at 2.67 Å, 4 Cr at 2.67 Å and 6 Rh (2 at 2.67 and 4 at 2.70 Å) [cuboctahedron]"}, "shortest_distances_of_other_pairs_Å": {"Cr–Cr": 3.72}, "lowest_mixture_of_other_formulas": [{"formula": "CrRh", "space_group": "P4/mmm", "share_of_atoms": 0.5, "formation_energy_eV_per_atom": -0.15, "structure_is_by_analogy": true}, {"formula": "VRh3", "space_group": "P6_3/mmc", "share_of_atoms": 0.5, "formation_energy_eV_per_atom": -0.424, "structure_is_from": "the Materials Project"}], "energy_above_that_mixture_meV_per_atom": 86}, "structure": {"cell": {"a": 5.398, "c": 7.441}, "sites": [["V", "2a", 0, 0, 0], ["Cr", "4c", 0, 0.5, 0], ["Rh", "2b", 0, 0, 0.5], ["Rh", "8f", 0.25, 0.25, 0.25]], "relaxed_in": "r²SCAN", "before_relaxation": {"source": "a calculated one from the Alexandria database", "space_group": "I4/mmm", "cell": {"a": 5.403, "c": 7.477}, "sites": [["V", "2a", 0, 0, 0], ["Cr", "4c", 0, 0.5, 0], ["Rh", "2b", 0, 0, 0.5], ["Rh", "8f", 0.25, 0.25, 0.25]]}}, "notes_on_the_results": {"notes": ["The VRh₃ in the mixture lies 9 meV per atom below a measured form, which is in space group Pm-3m (COD 1523066)."]}, "run_times": {"relaxation_and_ground_state": ["The learned potential PET-OMat, first guess at the structure, which DFT may not use (8 atoms): 10 s on 4 vCPUs (AMD EPYC).", "r²SCAN single point (8 atoms, 75 k-points, spin-polarised): 89 s on 4 vCPUs (Intel Xeon).", "r²SCAN relaxation, 2 runs (spin-polarised): 9 s (8 atoms, 7×7×7 k-mesh, 5 steps) and 58 s (16 atoms, 192 k-points, 6 steps) on 16 vCPUs (Intel Xeon).", "r²SCAN single point, 10 runs: from 9 s (8 atoms, 7×7×7 k-mesh, light settings) to 34 s (8 atoms, 10×10×10 k-mesh, spin-polarised) on 4 vCPUs (Intel Xeon), summing to 3.0 min.", "r²SCAN single point, 4 runs (16 atoms, spin-polarised): from 12 s (150 k-points, light settings) to 94 s (392 k-points) on 16 vCPUs (Intel Xeon), summing to 3.4 min.", "r²SCAN single point with band energies (8 atoms, 10×10×10 k-mesh, bands at 194 k-points, spin-polarised): 28 s on 16 vCPUs (Intel Xeon).", "Together these used 99 vCPU-minutes."]}}